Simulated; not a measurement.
{"formula": "Ba4LaRu3O12", "space_group": "C2/m", "property": "Bader charges", "method": {"name": "r²SCAN, with Bader's analysis of the density", "program": "our DFT code", "known_error": "In our tests on over 100 crystals, our DFT code's and VASP's mean charges of an element differed by 0.01 e in the median, and by about 0.3 e at most, in perchlorates, where our DFT code's match a calculation with all the electrons."}, "notes": ["Sites are numbered by element in the order of the structure's list, and are given only where an element's atoms differ by 0.05 e or more.", "A Bader charge is not an oxidation state: in a salt it's usually smaller, and in an alloy it also counts how the atoms share the space.", "Our own script averages the atoms' charges, and gives any maximum of the density on a bond between two like atoms of a non-metal or metalloid to those atoms.", "The remaining notes are on the crystal's structure and ground state.", "r²SCAN can choose the wrong magnetic order, or give one to a crystal that really has none."], "caution": "The crystal's structure or ground state is in some doubt; see the notes after the results.", "values": {"mean_charges_e": {"Ba": 1.62, "La": 2.1, "Ru": 1.84, "O": -1.18}, "charges_of_unlike_sites_e": {"Ru1": 1.64, "Ru2": 1.95, "O1": -1.19, "O2": -1.14, "O3": -1.2, "O4": -1.16}, "mean_basin_volumes_Å3": {"Ba": 23.5, "La": 17.6, "Ru": 10.1, "O": 13.5}}, "structure": {"cell": {"a": 10.269, "b": 5.965, "c": 10.655, "beta": 111.03}, "sites": [["Ba", "4i", 0.1314, 0, 0.3952], ["Ba", "4i", 0.2716, 0, 0.837], ["La", "2a", 0, 0, 0], ["Ru", "2d", 0, 0.5, 0.5], ["Ru", "4i", 0.4276, 0, 0.2462], ["O", "4i", 0.2438, 0, 0.1132], ["O", "4i", 0.3773, 0, 0.6069], ["O", "8j", 0.0113, 0.2668, 0.8435], ["O", "8j", 0.1183, 0.2689, 0.6342]], "relaxed_in": "r²SCAN", "starting_structure": "a calculated one from the Materials Project"}, "ground_state": {"method": "r²SCAN", "program": "our DFT code", "energy_above_hull_meV_per_atom": 3, "magnetic_order": "antiferromagnetic"}, "notes_on_the_results": {"notes": ["The remaining notes are on the crystal's structure and ground state.", "In its magnetic order, a distortion shifts atoms by up to 0.02 Å, which is averaged out in the structure that is given.", "Without a U, the gap in r²SCAN of a compound with moments on an open d shell can be several times too narrow.", "The ground state leaves out spin–orbit coupling, which is strong on Ru, and can change or remove the moments, and with them the order and any gap."]}, "run_times": {"this_property": ["Our DFT code, r²SCAN single point with Bader charges (40 atoms, 80 k-points, spin-polarised): 2.6 min on 16 vCPUs (AMD EPYC)."]}}